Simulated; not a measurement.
{"formula": "AgAsBr4", "space_group": "C2/c", "property": "Bader charges", "method": {"name": "r²SCAN+rVV10, with Bader's analysis of the density", "program": "our DFT code", "known_error": "In our tests on over 100 crystals, our DFT code's and VASP's mean charges of an element differed by 0.01 e in the median, and by about 0.3 e at most, in perchlorates, where our DFT code's match a calculation with all the electrons."}, "notes": ["Sites are numbered by element in the order of the structure's list, and are given only where an element's atoms differ by 0.05 e or more.", "A Bader charge is not an oxidation state: in a salt it's usually smaller, and in an alloy it also counts how the atoms share the space.", "Our own script averages the atoms' charges, and gives any maximum of the density on a bond between two like atoms of a non-metal or metalloid to those atoms.", "The remaining notes are on the crystal's structure and ground state.", "r²SCAN+rVV10 puts Cu's and Ag's filled d levels too high, so such a compound's gap is typically 1 to 2 eV too narrow, and can close."], "structure": {"cell": {"a": 7.85, "b": 15.463, "c": 6.729, "beta": 124.53}, "sites": [["Ag", "4e", 0, 0.0727, 0.25], ["As", "4e", 0, 0.5837, 0.25], ["Br", "8f", 0.2187, 0.3105, 0.7317], ["Br", "8f", 0.2486, 0.4349, 0.2322]], "relaxed_in": "r²SCAN+rVV10", "starting_structure": "a calculated one from the Alexandria database"}, "values": {"mean_charges_e": {"Ag": 0.54, "As": 1.04, "Br": -0.39}, "charges_of_unlike_sites_e": {"Br1": -0.34, "Br2": -0.45}, "mean_basin_volumes_Å3": {"Ag": 19.7, "As": 16.7, "Br": 32.9}}, "ground_state": {"method": "r²SCAN+rVV10", "program": "our DFT code", "energy_above_hull_meV_per_atom": 24, "magnetic_order": "none"}, "run_times": {"this_property": ["Our DFT code, r²SCAN+rVV10 single point with Bader charges (12 atoms, 120 k-points): 15 s on 16 vCPUs (Intel Xeon)."]}}